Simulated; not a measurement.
{"formula": "Ni7Pt4", "space_group": "P-1", "property": "relaxed structure and formation energy", "method": {"name": "r²SCAN", "program": "dft", "known_error": "On magnetic metals in our tests, it missed measured formation enthalpies by 0.08 eV per atom and volumes by 2% on average. Its competing phases and elements may have used one too. Put on one zero, their energies agreed within 0.13 meV per atom in nine of ten, but about one magnetic run in fifty ended in another state."}, "notes": ["A learned potential took the relaxation's first steps, and DFT finished it. No distortion of lower symmetry was looked for, except any that an order of spins or orbitals brings, so the crystal may be unstable against one.", "The values with spin–orbit coupling rest on a further run, with no atom moved and the spins started along c. All the others leave it out.", "The hull is built from a list of measured and predicted phases of these elements, in the same method. Most of those were relaxed by a learned potential and then loosely by DFT, which in a few left the potential's cell as it was.", "In our tests the cohesive energies of 22 transition metals missed by 0.4 eV per atom on average, and a compound carries its elements' errors in proportion.", "The states at the Fermi level are averaged over about 0.1 eV.", "A label such as Ni1 counts that element's sites, in the structure's order.", "The formation energy is relative to ferromagnetic fcc Ni and fcc Pt.", "Our list of phases has no other structure of this formula, so none was compared.", "r²SCAN can give a metal moments that are too large, or that the real one lacks, and can choose the wrong order."], "values": {"formation_energy_eV_per_atom": -0.078, "energy_above_hull_meV_per_atom": 31, "cohesive_energy_eV_per_atom": 5.1, "band_gap_eV": 0.0, "states_at_fermi_level_per_eV_per_atom": 0.93, "unenhanced_sommerfeld_coefficient_mJ_per_K2_per_mol_of_atoms": 2.18, "density_g_per_cm3": 14.3, "volume_Å3_per_atom": 12.57, "magnetic_order": "ferromagnetic", "kind_of_order_is_decided_in_this_method": true, "net_moment_μB_per_formula_unit": 7.11, "formation_energy_with_spin_orbit_eV_per_atom": -0.075, "band_gap_with_spin_orbit_eV": 0.0, "states_at_fermi_level_with_spin_orbit_per_eV_per_atom": 0.96, "dimensions_of_bonding": 3, "is_polar": false, "nearest_neighbours_Å": {"Ni–Pt": 2.53, "Ni–Ni": 2.54}, "neighbours": {"Ni1": "6 Ni (2 at 2.56, 2 at 2.57 and 2 at 2.58 Å) and 6 Pt (4 at 2.63 and 2 at 2.64 Å) [cuboctahedron]", "Ni2": "6 Pt at 2.53 to 2.65 Å and 6 Ni at 2.56 to 2.65 Å [cuboctahedron]", "Ni3": "5 Pt at 2.56 to 2.65 Å and 7 Ni at 2.57 to 2.67 Å [cuboctahedron]", "Ni4": "8 Ni at 2.54 to 2.68 Å and 4 Pt at 2.57 to 2.62 Å [cuboctahedron]", "Pt1": "9 Ni at 2.58 to 2.63 Å and 3 Pt (1 at 2.62, 1 at 2.63 and 1 at 2.65 Å) [cuboctahedron]", "Pt2": "9 Ni at 2.53 to 2.65 Å and 3 Pt (1 at 2.63, 1 at 2.65 and 1 at 2.70 Å) [cuboctahedron]"}, "lowest_mixture_of_other_formulas": [{"formula": "Ni3Pt", "space_group": "Pm-3m", "share_of_atoms": 0.545, "formation_energy_eV_per_atom": -0.09, "structure_is_from": "the Materials Project"}, {"formula": "NiPt", "space_group": "P4/mmm", "share_of_atoms": 0.455, "formation_energy_eV_per_atom": -0.132, "structure_is_from": "the Materials Project"}], "energy_above_that_mixture_meV_per_atom": 31}, "structure": {"cell": {"a": 4.467, "b": 4.56, "c": 6.928, "alpha": 96.35, "beta": 89.9, "gamma": 99.5}, "sites": [["Ni", "1a", 0, 0, 0], ["Ni", "2i", 0.2709, 0.6313, 0.5441], ["Ni", "2i", 0.359, 0.1802, 0.7305], ["Ni", "2i", 0.4525, 0.7364, 0.9121], ["Pt", "2i", 0.0956, 0.5457, 0.1808], ["Pt", "2i", 0.1988, 0.0954, 0.364]], "relaxed_in": "r²SCAN", "before_relaxation": {"source": "a calculated one from the Alexandria database", "space_group": "P-1", "cell": {"a": 4.498, "b": 4.596, "c": 6.973, "alpha": 96.27, "beta": 90.18, "gamma": 99.25}, "sites": [["Ni", "1a", 0, 0, 0], ["Ni", "2i", 0.2723, 0.6318, 0.5469], ["Ni", "2i", 0.3593, 0.1822, 0.7334], ["Ni", "2i", 0.4531, 0.7358, 0.9127], ["Pt", "2i", 0.0948, 0.5454, 0.1818], ["Pt", "2i", 0.1982, 0.0947, 0.3663]]}}, "notes_on_the_results": {"notes": ["The relaxed crystal is itself among the listed phases, one from Alexandria."]}, "run_times": {"relaxation_and_ground_state": ["The learned potential PET-OMat, first guess at the structure, which DFT may not use (11 atoms): 11 s on 4 vCPUs (AMD EPYC).", "r²SCAN single point, 24 runs: from 27 s (11 atoms, 75 k-points, spin-polarised) to 3.1 min (22 atoms, 189 k-points, spin-polarised, light settings) on 4 vCPUs, summing to 40 min.", "r²SCAN single point, 2 runs (spin-polarised): 67 s (11 atoms, 704 k-points) and 2.0 min (22 atoms, 352 k-points) on 16 vCPUs (AMD EPYC).", "r²SCAN relaxation (11 atoms, 288 k-points, spin-polarised, 5 steps): 5 s on one H100 GPU.", "r²SCAN relaxation, 2 runs (22 atoms, 160 k-points, spin-polarised): 76 s (6 steps) and 2.0 min (5 steps) on 16 vCPUs (AMD EPYC).", "r²SCAN single point, with its SCF unconverged, 18 runs (spin-polarised, light settings): from 6.4 min to 52 min (both of those: 11 atoms, 336 k-points) on 4 vCPUs, summing to 7.7 h.", "r²SCAN single point, with its SCF unconverged (22 atoms, 168 k-points, spin-polarised, light settings): 3.9 min on 16 vCPUs (AMD EPYC).", "r²SCAN single point, 6 runs (spin-polarised, light settings): from 88 s (11 atoms, 336 k-points) to 4.8 min (22 atoms, 168 k-points) on one H100 GPU, summing to 16 min.", "r²SCAN single point, 13 runs (spin-polarised, light settings): from 93 s (11 atoms, 336 k-points) to 7.1 min (22 atoms, 168 k-points) on 32 vCPUs, summing to 53 min.", "r²SCAN single point, 8 runs (spin-polarised, light settings): from 2.4 min to 10 min (both of those: 11 atoms, 336 k-points) on 4 vCPUs, summing to 42 min.", "r²SCAN single point with band energies, 2 runs (11 atoms, 704 k-points, spin-polarised): 81 s (bands at 409 k-points) and 90 s (bands at 410 k-points) on 16 vCPUs (AMD EPYC).", "r²SCAN single point with density of states (11 atoms, 140 k-points, 1,120-point k-mesh for the density of states, spin-polarised): 3.0 min on 4 vCPUs (Intel Xeon Platinum 8259CL).", "r²SCAN+SOC single point with density of states (11 atoms, 140 k-points, 1,120-point k-mesh for the density of states): 10 min on 16 vCPUs (AMD EPYC).", "Together these used 71 vCPU-hours and 16 min of an H100."]}}